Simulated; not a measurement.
{"material": "ZnO with Be on 25% of the cation sites, as a (0001) film at 0% biaxial strain", "series": ["ZnO with n Be on cation sites, in a cell of 48 formula units, as a film at 0% strain: the number n changes", "ZnO with 12 X on cation sites, in a cell of 48 formula units, as a film at 0% strain: the element X changes", "ZnO with 12 Be on cation sites, in a cell of 48 formula units, as a film: the strain changes"], "method": "Plane-wave PAW DFT in our DFT code, with static nuclei, in a neutral periodic cell of 48 formula units, Zn36Be12O48. Structures were searched with the learned potential PET-MAD, which also proposed the steps, and relaxed on r²SCAN+rVV10's forces at the k-point (¼, ¼, ¼). Values in r²SCAN, PBEsol and LDA are each relaxed again in that functional, on its own lattice, and HSE06's are single points on the r²SCAN+rVV10 structures. Energies, gaps and charges are taken on four k-points that include Γ, after a search for lower electronic states, which also tries spin in the main method, and in the others if the gap is narrow. A gap is between the last filled and the first empty level there, a defect's included. The smooth cutoff is centred at 570 eV, or 510 eV in HSE06. The film is a bulk cell with no surfaces, whose plane is held at this strain from the same composition's stress-free wurtzite phase (positive is tensile). Its height is free. The cations are in one fixed quasi-random arrangement. Coordinations are Hoppe's effective ones, with their weighted bond lengths. The layered structure is the wurtzite's own cell, relaxed with each column's mean buckling held at zero, so it needn't be a minimum. Two cells' levels are lined up by the mean electrostatic potential at their O atoms. There is no vibrational, surface or interface energy.", "known_errors": ["The checks against measurements give mean differences, for r²SCAN+rVV10 unless another method is named. Our marks were set beforehand. A value's is in brackets, and changes between compositions or stresses have to be within 50% of their size, with 80% going the right way.", "The lattice constant a, against AlScN and GaScN films: 0.8% off on 13 values (mark 1%); the changes are 31% off; 9 of 9 go the right way. This met our marks.", "The ratio c/a, against AlScN, AlBN, GaScN and ZnMgO films: 0.9% off on 20 values (mark 1.5%); the changes are 33% off; 12 of 12 go the right way. This met our marks.", "The HSE06 gap, against AlScN, AlBN, AlYN and ZnMgO films: 12% off on 13 values (mark 10%); the changes are 39% off; 7 of 8 go the right way. This missed our marks.", "The dopant's share past which rock salt is lower than wurtzite, against where it first appears in films: 33% off on 4 values (mark 25%). This missed our marks. It's 49% against 35 to 40% in AlScN, 37% against 58% in ZnMgO, and 19% against 30% in AlCrN.", "Other dopants weren't checked, nor the effects of vacancies or strain.", "VASP's r²SCAN+rVV10 differs by 1% on 7 energies (of 339 meV per formula unit on average).", "In undoped crystals, on 33 energies (of 350 meV per formula unit on average), the differences from the RPA are 3% for r²SCAN+rVV10, 5% for r²SCAN, 9% for PBEsol, 6% for LDA and 4% for HSE06.", "A doped cell's stress-free phases are searched twice, the second time harder. So a lower form may remain.", "Another quasi-random arrangement of the dopants changed 36 energies between phases by 5% on average, and 27 meV per formula unit at most."], "energy_over_the_wurtzite_phase_meV_per_formula_unit": {"layered hexagonal (held flat)": {"r²SCAN+rVV10": 235.4, "r²SCAN": 223.8, "PBEsol": 231.3, "LDA": 257.2, "HSE06": 231.9, "methods_agree_on_the_sign": "yes"}}, "lowest_of_these": {"r²SCAN+rVV10": "wurtzite", "r²SCAN": "wurtzite", "PBEsol": "wurtzite", "LDA": "wurtzite", "HSE06": "wurtzite"}, "changes": {"from": "ZnO with Be on 25% of the cation sites, stress-free", "the layered hexagonal (held flat) phase's energy over the wurtzite phase's, in meV per formula unit": {"r²SCAN+rVV10": 54.5, "r²SCAN": 43.6, "PBEsol": 47.4, "LDA": 60.3, "HSE06": 52.5, "methods_agree_on_the_sign": "yes"}, "the wurtzite phase's gap, in eV": {"r²SCAN+rVV10": 0.0, "r²SCAN": 0.0, "PBEsol": 0.0, "LDA": 0.0, "HSE06": 0.0, "methods_agree_on_the_sign": "too close to tell"}, "the wurtzite phase's last filled and first empty levels, in eV": {"HSE06": [0.0, 0.0]}}, "phases": {"wurtzite": {"search": "PET-MAD relaxed 17 starts, of which 17 kept this phase, and r²SCAN+rVV10 refined 1.", "r²SCAN+rVV10": {"a_A": 3.089, "c_A": 4.976, "c_over_a": 1.611, "mean_u": 0.3802, "least_and_most_buckling_of_a_column_A": [0.51, 0.82], "volume_per_cation_site_A3": 20.55, "by_element": {"Zn": {"coordination": 4.0, "bond_A": 1.958, "bader_charge_e": 1.28}, "Be": {"coordination": 3.9, "bond_A": 1.686, "bader_charge_e": 1.76}, "O": {"coordination": 3.4, "bond_A": 1.843, "bader_charge_e": -1.41}}, "mean_stress_in_the_plane_GPa": 0.0}, "r²SCAN": {"a_A": 3.097, "c_A": 4.989}, "PBEsol": {"a_A": 3.092, "c_A": 4.992}, "LDA": {"a_A": 3.054, "c_A": 4.937}, "gap_eV": {"r²SCAN+rVV10": 2.09, "r²SCAN": 2.12, "PBEsol": 1.56, "LDA": 1.69, "HSE06": 3.42}}, "layered hexagonal (held flat)": {"r²SCAN+rVV10": {"a_A": 3.089, "c_A": 4.99, "c_over_a": 1.616, "mean_u": 0.5, "least_and_most_buckling_of_a_column_A": [0.0, 0.0], "volume_per_cation_site_A3": 20.61, "by_element": {"Zn": {"coordination": 3.4, "bond_A": 1.901, "bader_charge_e": 1.3}, "Be": {"coordination": 3.0, "bond_A": 1.558, "bader_charge_e": 1.76}, "O": {"coordination": 2.6, "bond_A": 1.735, "bader_charge_e": -1.42}}, "mean_stress_in_the_plane_GPa": -11.9}, "r²SCAN": {"a_A": 3.097, "c_A": 5.076}, "PBEsol": {"a_A": 3.092, "c_A": 5.066}, "LDA": {"a_A": 3.054, "c_A": 4.964}, "gap_eV": {"r²SCAN+rVV10": 2.13, "r²SCAN": 2.13, "PBEsol": 1.63, "LDA": 1.77, "HSE06": 3.5}, "last_filled_and_first_empty_levels'_shifts_from_the_wurtzite_phase_eV": {"HSE06": [0.1, 0.19]}}}, "r²SCAN+rVV10_structure_of_the_wurtzite_phase": {"cell_A": [[9.266, 0.0, 0.0], [0.0, 10.699, 0.0], [0.0, 0.0, 9.952]], "fractional_positions": {"Zn": "0.0080 0.9866 0.9982; 0.1817 0.2439 0.9926; 0.9952 0.1729 0.2467; 0.1700 0.4253 0.2571; 0.0093 0.9964 0.5012; 0.1794 0.2483 0.5075; 0.0048 0.1628 0.7504; 0.1816 0.4199 0.7411; 0.0018 0.5062 0.0073; 0.0056 0.6741 0.2376; 0.1818 0.9114 0.2481; 0.0033 0.5055 0.4928; 0.1848 0.7484 0.4992; 0.0113 0.6704 0.7611; 0.1898 0.9131 0.7541; 0.3391 0.1637 0.2444; 0.4986 0.4226 0.2478; 0.4860 0.2528 0.5105; 0.3400 0.5038 0.9903; 0.4902 0.7544 0.0079; 0.4968 0.9083 0.2472; 0.4886 0.7466 0.4958; 0.4902 0.9177 0.7559; 0.8263 0.2481 0.0038; 0.6569 0.1770 0.2345; 0.6546 0.0058 0.4975; 0.8292 0.2547 0.4938; 0.6512 0.1721 0.7598; 0.8274 0.4175 0.7489; 0.6539 0.4897 0.0100; 0.8245 0.7529 0.0041; 0.8228 0.9155 0.2457; 0.6562 0.4981 0.4958; 0.8290 0.7495 0.4992; 0.6507 0.6540 0.7492; 0.8252 0.9152 0.7583", "Be": "0.1863 0.7523 0.0008; 0.3467 0.0002 0.9980; 0.4935 0.2409 0.9882; 0.3359 0.0045 0.5027; 0.3379 0.1663 0.7534; 0.4899 0.4120 0.7502; 0.3418 0.6583 0.2480; 0.3374 0.5036 0.4982; 0.3360 0.6640 0.7496; 0.6532 0.0061 0.0053; 0.8309 0.4271 0.2547; 0.6645 0.6598 0.2558", "O": "0.0033 0.9950 0.1956; 0.1699 0.2560 0.1895; 0.0047 0.1702 0.4441; 0.1908 0.4258 0.4577; 0.0069 0.9862 0.6992; 0.1901 0.2387 0.7059; 0.9995 0.1616 0.9470; 0.1661 0.4175 0.9375; 0.9819 0.4944 0.2036; 0.1993 0.7391 0.1745; 0.0070 0.6786 0.4341; 0.1944 0.9249 0.4473; 0.0004 0.5007 0.6893; 0.1932 0.7370 0.6939; 0.0235 0.6906 0.9601; 0.1983 0.9070 0.9532; 0.3392 0.0010 0.1606; 0.4898 0.2616 0.1534; 0.3356 0.1443 0.4380; 0.4733 0.4228 0.4429; 0.3385 0.0244 0.6745; 0.4734 0.2610 0.7046; 0.3518 0.1497 0.9267; 0.4955 0.3926 0.9207; 0.3340 0.5196 0.1854; 0.5011 0.7260 0.2062; 0.3338 0.6423 0.4188; 0.4758 0.9235 0.4448; 0.3543 0.5126 0.6851; 0.4768 0.7434 0.6949; 0.3203 0.6755 0.9209; 0.5011 0.9323 0.9538; 0.6582 0.0041 0.1710; 0.8283 0.2790 0.2000; 0.6543 0.1758 0.4306; 0.8315 0.4241 0.4216; 0.6598 0.0028 0.6910; 0.8293 0.2442 0.6903; 0.6445 0.1584 0.9568; 0.8319 0.4205 0.9419; 0.6819 0.5092 0.2071; 0.8073 0.7383 0.2002; 0.6612 0.6676 0.4226; 0.8293 0.9226 0.4414; 0.6386 0.4788 0.6925; 0.8280 0.7407 0.6968; 0.6568 0.6613 0.9431; 0.8051 0.9311 0.9544"}}, "run_times": ["one phase's search with PET-MAD, and its r²SCAN+rVV10 relaxations in our DFT code, 2 runs (96 atoms): 110 to 216 s each on 8 vCPUs (AMD EPYC, Intel Xeon).", "one phase's r²SCAN+rVV10 relaxations in our DFT code as a clamped film, with starts and steps from PET-MAD (96 atoms): 106 s on 8 vCPUs (AMD EPYC).", "one route's r²SCAN+rVV10 relaxations and elastic bands in our DFT code, with starts and steps from PET-MAD (96 atoms): 621 s on 8 vCPUs (AMD EPYC 9755).", "r²SCAN+rVV10 single points in our DFT code, with a search for lower electronic states and Bader charges (96 atoms): 324 s on 8 vCPUs (AMD EPYC 9755).", "the phases, bands and saddle relaxed again in r²SCAN, in our DFT code, with steps from PET-MAD (96 atoms): 604 s on 8 vCPUs (AMD EPYC 9755).", "r²SCAN single points in our DFT code, with a search for lower electronic states (96 atoms): 115 s on 8 vCPUs (AMD EPYC 9755).", "the phases, bands and saddle relaxed again in PBEsol, in our DFT code, with steps from PET-MAD (96 atoms): 484 s on 8 vCPUs (AMD EPYC 9755).", "PBEsol single points in our DFT code, with a search for lower electronic states (96 atoms): 88 s on 8 vCPUs (AMD EPYC 9755).", "the phases, bands and saddle relaxed again in LDA, in our DFT code, with steps from PET-MAD (96 atoms): 323 s on 8 vCPUs (AMD EPYC 9755).", "LDA single points in our DFT code, with a search for lower electronic states (96 atoms): 55 s on 8 vCPUs (AMD EPYC 9755).", "HSE06 single points in our DFT code, with a search for lower electronic states (96 atoms): 28 s on one H100."]}